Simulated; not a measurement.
{"material": "amorphous SiO₂/largely crystalline HfO₂ with an oxide layer of Lu, at 3.6×10¹⁴ cations/cm²", "family": "thinner and thicker dipole layers between amorphous silica and largely crystalline hafnia", "design": {"dopant": "Lu", "codopant": null, "share": 50, "cations": 4}, "added_cations_1e14_per_cm2": {"Lu": 3.63}, "method": "Learned potentials made this structure. NEP89 quenched the two films, and PET-MAD relaxed them, and then, with every mass set to 25 u, melted the middle of the stack at 5000 K, held it at 3200 K for 4.5 ps, cooled it to 1400 K in 9 ps and then to 100 K, and relaxed it. r²SCAN at 500 eV (PAW, Γ point, dipole correction) then relaxed it for up to 12 steps, towards 0.12 eV/Å. Atoms tagged 0 stayed where the potentials put them, and those tagged 2 moved as one body. The undoped stacks' and crystalline oxides' values were calculated beforehand in the DFT code, with the same PAW files. A threshold shift is the vacuum step of a blank, which is the same stack with a layer of HfO₂, less this stack's. The blank's layer has as many cations as this one. What HSE06 adds to the blank is taken from a blank with eight. No cell was tested for whether bonds still join the silica to the hafnia.", "check_against_measurements": "At this dose the method failed its check. With La, Al and Y, mean shifts from the blank were 0.165 V off, where predicting no shift gives 0.166, though the three came out in the measured order. From the stack with no layer, which wasn't the check's zero, they were 0.05 V off. The measured values were interpolated or scaled from other doses, and the other elements and quantities are unchecked at this one. No measured shift was compared for Lu.", "limits": "There is no silicon channel, gate metal or fixed charge, and the layer was put at the interface by hand. The potentials have no explicit long-range electrostatics. PET-MAD's energies favour large dipoles more than r²SCAN's do, so it probably exaggerates differences between layers. The slab's free faces can set its gap. The melt's height is fixed by an assumed volume for each oxide, which the added thickness mostly repeats.", "note": "This is one small glass. Its step scatters from glass to glass by 0.6 to 1.2 V, depending on the layer, so only the mean of many is a prediction. A state's shares are as the DFT code divides it among the atoms, and another division would give other shares.", "zero_of_the_shifts": "The blank only adds HfO₂ to HfO₂, which should shift nothing, yet its vacuum step lies 0.21 ± 0.05 V from that of the stack with no layer, for an unknown cause. So the zero of these shifts is unsure by about that much, and those from the blank were mostly more negative than the measured ones. This layer's mean shift is negative from the blank and positive from the stack with no layer, so the calculation doesn't show which way it moves a threshold.", "threshold_shift_of_all_cells_V": {"mean": -0.047, "standard_error": 0.087, "cells": 128, "mean_from_the_stack_with_no_layer": 0.166}, "r2SCAN": {"vacuum_step_hafnia_less_silica_eV": -0.421, "slab_gap_eV": 3.858, "highest_filled_state_shares": {"O": 0.96, "Si": 0.0, "Hf": 0.04, "Lu": 0.0}, "lowest_empty_state_shares": {"O": 0.43, "Si": 0.01, "Hf": 0.53, "Lu": 0.02}, "threshold_shift_V": -0.959, "largest_force_left_eV_per_angstrom": 0.094, "dopants": {"Lu": {"effective_coordination_number": 4.78, "oxygen_bond_angstrom": 2.216, "share_of_its_oxygens_on_Si": 0.67, "share_of_its_oxygens_on_Hf": 0.71}}, "Si_O_Si_bridges": 39, "oxygens_on_one_Si": 18, "O_O_bonds": 0}, "structure_from_the_learned_potentials": {"cell_angstrom": [10.5, 10.5, 28.0], "elements": "O O Si O O O O O O O Si O O O Si Si O O Si Si O O Si Si O O Si O Si Si O Si Si Si Si Si O Si Si O Si O Si O O O O O Si O O O O O O Si O O O O O O O Si O O Si O O O O O Hf O O Hf O O O O O Hf Hf Hf O Hf O O O O Hf O O O Hf O O Hf Hf O O O O O O O Hf O O O Hf Hf Hf O O O O O O O O Hf O O O Hf Hf Hf O Hf O Hf O O Hf O O O O Hf Hf Hf O O Lu O O Lu O O O Lu Lu O", "tags": "0101110100101101000010010111110001110000000001010000111101111101111110002112122122111122222122111122112112122111211221212211211212222112112212211111111111", "positions_angstrom": [[8.918, 8.432, 8.488], [1.713, 0.564, 13.647], [9.775, 1.052, 7.254], [8.033, 10.136, 10.202], [9.626, 8.258, 11.121], [5.722, 0.331, 11.072], [4.837, 8.443, 8.086], [1.819, 3.218, 12.38], [6.283, 1.078, 8.702], [0.777, 1.049, 6.667], [5.897, 7.083, 11.279], [5.702, 6.305, 5.657], [0.566, 0.379, 11.215], [4.913, 6.573, 10.068], [7.134, 6.383, 6.53], [0.678, 10.281, 12.708], [3.78, 4.45, 5.402], [2.109, 9.531, 5.542], [1.842, 8.138, 6.383], [5.511, 2.351, 8.056], [9.955, 6.896, 13.629], [2.535, 3.349, 7.356], [4.111, 5.93, 6.053], [8.663, 3.394, 10.548], [6.579, 3.515, 7.833], [1.164, 8.673, 12.587], [0.401, 1.495, 10.072], [4.235, 3.385, 11.841], [0.07, 7.453, 12.164], [8.457, 8.578, 10.044], [4.159, 5.885, 7.677], [8.142, 3.76, 7.555], [2.794, 3.078, 8.925], [8.965, 10.452, 14.871], [2.892, 4.219, 11.557], [8.21, 4.47, 16.199], [8.94, 2.442, 6.955], [2.239, 0.499, 6.24], [9.228, 8.556, 6.897], [8.087, 7.658, 6.128], [5.133, 6.892, 8.52], [8.111, 5.044, 6.53], [3.501, 2.99, 6.092], [4.367, 2.756, 9.125], [4.866, 2.257, 6.582], [10.184, 2.798, 10.75], [2.849, 6.98, 5.734], [6.128, 5.964, 12.35], [3.508, 9.333, 8.415], [3.264, 0.193, 7.521], [6.653, 6.576, 8.072], [2.259, 8.384, 7.952], [7.219, 7.657, 10.508], [3.14, 0.046, 17.212], [9.776, 10.239, 13.495], [4.544, 9.779, 11.322], [0.204, 7.961, 6.44], [2.515, 4.318, 9.974], [7.548, 2.208, 10.658], [1.61, 4.813, 14.759], [5.098, 8.378, 11.884], [1.452, 0.575, 19.099], [8.663, 4.085, 9.066], [6.936, 0.797, 10.153], [3.586, 9.664, 10.0], [8.489, 4.232, 11.917], [3.045, 5.554, 14.143], [1.845, 1.874, 9.464], [8.062, 6.139, 16.392], [9.102, 10.183, 6.645], [2.8, 1.732, 5.309], [9.939, 0.973, 8.874], [10.277, 7.983, 22.264], [4.989, 0.444, 18.963], [9.752, 3.927, 16.349], [6.776, 2.736, 22.267], [3.169, 7.077, 14.522], [1.53, 4.029, 22.638], [3.277, 1.26, 20.877], [0.251, 6.333, 16.874], [10.275, 9.235, 20.681], [3.277, 2.734, 22.264], [5.842, 0.994, 14.934], [1.116, 4.49, 16.807], [8.411, 8.97, 15.397], [3.407, 1.882, 13.092], [8.527, 1.59, 22.691], [3.277, 6.511, 20.879], [6.778, 6.51, 20.878], [8.525, 9.279, 22.639], [8.527, 5.398, 21.166], [6.784, 8.348, 17.867], [10.278, 6.513, 20.875], [1.526, 1.588, 22.689], [3.146, 1.49, 18.657], [7.373, 4.022, 17.593], [4.12, 7.802, 17.323], [8.221, 9.858, 17.572], [3.277, 7.984, 22.266], [5.026, 1.588, 22.69], [4.31, 4.574, 14.563], [0.498, 6.044, 11.543], [10.276, 1.262, 20.878], [4.673, 2.92, 18.291], [8.174, 0.792, 18.878], [5.027, 6.838, 22.691], [6.957, 6.354, 18.179], [6.776, 9.234, 20.682], [10.276, 3.985, 20.684], [3.126, 5.215, 16.958], [0.027, 7.016, 18.813], [4.054, 3.45, 16.31], [6.778, 7.983, 22.265], [9.638, 0.391, 16.312], [7.652, 4.129, 14.739], [5.022, 4.029, 22.639], [8.523, 4.03, 22.641], [6.575, 0.377, 16.912], [6.777, 1.261, 20.879], [0.977, 8.743, 15.507], [8.529, 6.838, 22.691], [5.027, 0.148, 21.166], [3.631, 1.921, 15.046], [2.236, 2.8, 17.262], [3.276, 3.984, 20.681], [3.263, 6.512, 18.48], [6.535, 2.139, 18.155], [1.525, 0.148, 21.163], [5.138, 5.827, 18.975], [5.026, 5.398, 21.166], [5.026, 9.278, 22.639], [8.525, 0.149, 21.166], [6.776, 3.983, 20.683], [1.747, 8.027, 18.612], [4.931, 9.538, 17.337], [1.525, 9.279, 22.637], [1.404, 5.435, 18.944], [5.895, 2.57, 16.187], [3.277, 9.233, 20.681], [10.277, 2.734, 22.267], [9.879, 7.56, 15.534], [1.526, 5.399, 21.166], [1.525, 6.838, 22.691], [3.741, 10.396, 12.57], [2.888, 9.08, 14.366], [5.509, 1.992, 13.302], [2.901, 5.544, 12.492], [1.111, 9.79, 17.446], [7.733, 0.86, 14.444], [9.742, 8.541, 17.728], [8.645, 6.114, 19.094], [0.027, 4.53, 12.825], [6.351, 4.044, 13.076], [4.811, 9.763, 15.292]]}, "structure_after_r2SCAN": {"cell_angstrom": [10.5, 10.5, 28.0], "elements": "O O Si O O O O O O O Si O O O Si Si O O Si Si O O Si Si O O Si O Si Si O Si Si Si Si Si O Si Si O Si O Si O O O O O Si O O O O O O Si O O O O O O O Si O O Si O O O O O Hf O O Hf O O O O O Hf Hf Hf O Hf O O O O Hf O O O Hf O O Hf Hf O O O O O O O Hf O O O Hf Hf Hf O O O O O O O O Hf O O O Hf Hf Hf O Hf O Hf O O Hf O O O O Hf Hf Hf O O Lu O O Lu O O O Lu Lu O", "tags": "0101110100101101000010010111110001110000000001010000111101111101111110002112122122111122222122111122112112122111211221212211211212222112112212211111111111", "positions_angstrom": [[8.918, 8.432, 8.488], [1.628, 0.676, 13.602], [9.775, 1.052, 7.254], [8.069, 10.211, 10.185], [9.575, 8.272, 11.093], [5.726, 0.33, 11.074], [4.837, 8.443, 8.086], [1.729, 3.409, 12.368], [6.283, 1.078, 8.702], [0.777, 1.049, 6.667], [5.84, 7.194, 11.263], [5.702, 6.305, 5.657], [0.603, 0.343, 11.138], [4.895, 6.589, 10.067], [7.134, 6.383, 6.53], [0.629, 10.346, 12.664], [3.78, 4.45, 5.402], [2.109, 9.531, 5.542], [1.842, 8.138, 6.383], [5.511, 2.351, 8.056], [9.833, 7.01, 13.598], [2.535, 3.349, 7.356], [4.111, 5.93, 6.053], [8.658, 3.402, 10.547], [6.579, 3.515, 7.833], [1.095, 8.736, 12.583], [0.397, 1.501, 10.057], [4.129, 3.52, 11.768], [0.018, 7.514, 12.156], [8.425, 8.64, 10.022], [4.159, 5.885, 7.677], [8.142, 3.76, 7.555], [2.794, 3.078, 8.925], [8.898, 10.688, 14.744], [2.789, 4.373, 11.493], [8.15, 4.707, 16.035], [8.94, 2.442, 6.955], [2.239, 0.499, 6.24], [9.228, 8.556, 6.897], [8.087, 7.658, 6.128], [5.133, 6.892, 8.52], [8.111, 5.044, 6.53], [3.501, 2.99, 6.092], [4.367, 2.756, 9.125], [4.866, 2.257, 6.582], [10.145, 2.758, 10.755], [2.849, 6.98, 5.734], [6.168, 6.115, 12.344], [3.508, 9.333, 8.415], [3.264, 0.193, 7.521], [6.653, 6.576, 8.072], [2.259, 8.384, 7.952], [7.117, 7.812, 10.455], [3.05, 0.263, 17.035], [9.682, 10.391, 13.365], [4.488, 9.85, 11.311], [0.204, 7.961, 6.44], [2.453, 4.362, 9.897], [7.503, 2.256, 10.657], [1.602, 5.035, 14.65], [4.989, 8.437, 11.884], [1.354, 0.826, 18.928], [8.663, 4.085, 9.066], [6.928, 0.828, 10.16], [3.56, 9.707, 9.979], [8.462, 4.288, 11.876], [3.028, 5.757, 14.01], [1.852, 1.885, 9.479], [7.976, 6.374, 16.233], [9.102, 10.183, 6.645], [2.8, 1.732, 5.309], [9.939, 0.973, 8.874], [10.174, 8.21, 22.087], [4.888, 0.65, 18.816], [9.712, 4.198, 16.071], [6.673, 2.962, 22.09], [3.151, 7.275, 14.407], [1.426, 4.255, 22.462], [3.174, 1.486, 20.7], [0.14, 6.556, 16.748], [10.172, 9.461, 20.504], [3.174, 2.96, 22.088], [5.809, 1.224, 14.827], [1.057, 4.739, 16.698], [8.286, 9.238, 15.281], [3.314, 2.021, 13.004], [8.424, 1.816, 22.514], [3.174, 6.737, 20.702], [6.675, 6.736, 20.702], [8.422, 9.505, 22.462], [8.424, 5.624, 20.989], [6.7, 8.587, 17.714], [10.174, 6.739, 20.698], [1.422, 1.814, 22.512], [3.059, 1.706, 18.495], [7.352, 4.232, 17.437], [4.023, 8.056, 17.173], [8.13, 10.103, 17.431], [3.174, 8.211, 22.089], [4.923, 1.814, 22.513], [4.294, 4.79, 14.454], [0.467, 6.083, 11.606], [10.173, 1.488, 20.701], [4.604, 3.135, 18.165], [8.109, 1.033, 18.738], [4.924, 7.064, 22.514], [6.858, 6.607, 18.024], [6.673, 9.46, 20.505], [10.173, 4.212, 20.507], [3.051, 5.462, 16.82], [-0.07, 7.264, 18.667], [3.981, 3.685, 16.184], [6.675, 8.209, 22.089], [9.602, 0.612, 16.176], [7.573, 4.331, 14.598], [4.919, 4.255, 22.462], [8.42, 4.256, 22.464], [6.498, 0.633, 16.806], [6.674, 1.487, 20.702], [0.87, 8.919, 15.39], [8.426, 7.064, 22.514], [4.924, 0.374, 20.989], [3.554, 2.148, 14.936], [2.165, 3.044, 17.133], [3.173, 4.211, 20.504], [3.168, 6.767, 18.328], [6.467, 2.393, 18.034], [1.422, 0.375, 20.986], [5.042, 6.07, 18.803], [4.923, 5.625, 20.989], [4.923, 9.505, 22.462], [8.422, 0.376, 20.989], [6.673, 4.21, 20.506], [1.639, 8.268, 18.439], [4.864, 9.772, 17.201], [1.422, 9.505, 22.46], [1.314, 5.669, 18.781], [5.82, 2.816, 16.055], [3.174, 9.459, 20.504], [10.174, 2.96, 22.09], [9.736, 7.781, 15.452], [1.423, 5.625, 20.989], [1.422, 7.064, 22.514], [3.646, 10.518, 12.501], [2.85, 9.266, 14.353], [5.413, 2.098, 13.153], [2.926, 5.729, 12.366], [1.002, 10.04, 17.281], [7.713, 1.166, 14.335], [9.626, 8.763, 17.578], [8.54, 6.351, 18.925], [-0.099, 4.651, 12.962], [6.279, 4.162, 12.952], [4.797, 9.988, 15.172]]}, "run_times": ["melt and quench of 2 cells with the learned potential PET-MAD, 64 runs (154 atoms): 1,735 to 4,875 s each on 4 vCPUs (AMD EPYC, Intel Xeon).", "r²SCAN relaxation, 128 runs (154 atoms): 93 to 988 s each on 16 vCPUs (AMD EPYC, Intel Xeon).", "HSE06 single point, 4 runs (154 atoms): 385 to 633 s each on 16 vCPUs (AMD EPYC, Intel Xeon)."]}